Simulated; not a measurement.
{"formula": "YZnGe2", "space_group": "I4/mmm", "property": "orbital make-up of the electronic states", "method": {"name": "r²SCAN, with Löwdin's projections of the states", "program": "our DFT code", "known_error": "In our tests on 61 crystals, our DFT code and VASP agreed within 0.05 eV on a centre and 1 point on a share nine times in ten, but another choice of orbitals often changes a share by 10 to 60% of itself, and typically moves a centre by 0.1 eV, or by 0.3 for an early metal's d and 0.7 for a metal's p."}, "notes": ["Our DFT code projects the states on free atoms' orbitals, made orthogonal by Löwdin's method, and our own script averages over energy, so counts and shares are approximate.", "A shell's centre is the mean energy of the middle 80% of its filled states, over all its element's atoms, and its marks are the means around their 10% and 90% points. Its count includes its share of the bonds, so a formally empty shell has one too.", "In our tests against measurement (in arXiv:1505.05245 and arXiv:2007.11150), r²SCAN put the d states of Zn and Cd 1.6 to 3.2 eV too high.", "Energies are from the Fermi level, and states are counted down to −17 eV. A shell may have gaps between its marks, so its centre is a mean and needn't be a level. Weight in a distant band can pull a mark far out, and the centre too.", "Densities of states are of both spins, and are converged to about 5%, except beside narrow peaks and in dips. Those at the Fermi level are averaged over about 0.1 eV, so beside a steep edge they take in its tail.", "The rest of the states lies in shells that aren't named, such as most elements' outer s, or in no orbital, as between the atoms. Most metals' empty p shells aren't projected on, so their neighbours' counts and shares take in part of that weight.", "The d shell of Y is wide enough to take in part of the neighbours' states, so its weight in the filled states and at the Fermi level can be too high."], "values": {"filled_shells": {"Y 4d": {"electrons_per_atom": 2.3, "centre_eV": -2.69, "lower_mark_eV": -8.3, "upper_mark_eV": -0.5}, "Zn 3d": {"electrons_per_atom": 9.9, "centre_eV": -7.76, "lower_mark_eV": -8.2, "upper_mark_eV": -7.4}, "Ge 4s": {"electrons_per_atom": 1.5, "centre_eV": -8.36, "lower_mark_eV": -10.5, "upper_mark_eV": -3.9}, "Ge 4p": {"electrons_per_atom": 3.0, "centre_eV": -2.62, "lower_mark_eV": -6.6, "upper_mark_eV": -0.6}}, "states_at_the_fermi_level_per_eV_per_atom": 0.29, "mean_states_per_eV_per_atom_in_ranges_from_the_fermi_level": {"−1.5 to 0 eV": 0.51, "−0.3 to 0 eV": 0.31, "0 to 0.3 eV": 0.34, "0 to 1.5 eV": 0.24}, "shares_at_the_fermi_level_percent": {"Ge 4p": 65, "Y 4d": 23, "Ge 4s": 4, "Zn 3d": 1, "the rest": 6}, "states_at_the_fermi_level_per_eV_per_atom_of_its_element": {"Y 4d": 0.27, "Zn 3d": 0.011, "Ge 4s": 0.025, "Ge 4p": 0.38}}, "structure": {"cell": {"a": 4.001, "c": 19.434}, "sites": [["Y", "4e", 0, 0, 0.1162], ["Zn", "4d", 0, 0.5, 0.25], ["Ge", "4c", 0, 0.5, 0], ["Ge", "4e", 0, 0, 0.335]], "relaxed_in": "r²SCAN", "starting_structure": "a calculated one from the Alexandria database"}, "ground_state": {"method": "r²SCAN", "program": "our DFT code", "energy_above_hull_meV_per_atom": 74, "magnetic_order": "none"}, "notes_on_the_results": {"notes": ["Within 1.5 eV of the Fermi level the density of states, per eV and atom and averaged over about 0.1 eV, is highest (0.68) at −1.15 eV. Within 1.5 eV of the Fermi level it is lowest (0.075) at +1.00 eV.", "The remaining notes are on the crystal's structure and ground state.", "Another structure of this formula, one built by analogy in space group P4/nmm, lies 6 meV per atom below the crystal."]}, "run_times": {"this_property": ["Our DFT code, r²SCAN single point with density of states (8 atoms, 9×9×9 k-mesh, 17×17×17 k-mesh for the density of states): 23 s on 16 vCPUs (AMD EPYC)."]}}